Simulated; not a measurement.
{"material": "amorphous SiO₂/largely crystalline HfO₂ with an oxide layer of 50% Sn and 50% W, at 10.9×10¹⁴ cations/cm²", "family": "thinner and thicker dipole layers between amorphous silica and largely crystalline hafnia", "design": {"dopant": "W", "codopant": "Sn", "share": 50, "cations": 12}, "added_cations_1e14_per_cm2": {"Sn": 5.44, "W": 5.44}, "method": "Learned potentials made this structure. NEP89 quenched the two films, and PET-MAD relaxed them, and then, with every mass set to 25 u, melted the middle of the stack at 5000 K, held it at 3200 K for 4.5 ps, cooled it to 1400 K in 9 ps and then to 100 K, and relaxed it. r²SCAN at 500 eV (PAW, Γ point, dipole correction) then relaxed it for up to 12 steps, towards 0.12 eV/Å. Atoms tagged 0 stayed where the potentials put them, and those tagged 2 moved as one body. The undoped stacks' and crystalline oxides' values were calculated beforehand in the DFT code, with the same PAW files. A threshold shift is the vacuum step of a blank, which is the same stack with a layer of HfO₂, less this stack's. The blank's layer has as many cations as this one. What HSE06 adds to the blank is taken from a blank with eight. No cell was tested for whether bonds still join the silica to the hafnia.", "check_against_measurements": "At this dose the method failed its check. With La, Al and Y, mean shifts from the blank were 0.37 V off, where predicting no shift gives 0.29, though the three came out in the measured order. From the stack with no layer, which wasn't the check's zero, they were 0.20 V off. The measured values were interpolated or scaled from other doses, and the other elements and quantities are unchecked at this one. No measured shift was compared for Sn. No measured shift was compared for W.", "limits": "There is no silicon channel, gate metal or fixed charge, and the layer was put at the interface by hand. The potentials have no explicit long-range electrostatics. PET-MAD's energies favour large dipoles more than r²SCAN's do, so it probably exaggerates differences between layers. The slab's free faces can set its gap. The melt's height is fixed by an assumed volume for each oxide, which the added thickness mostly repeats.", "note": "This is one small glass. Its step scatters from glass to glass by 0.6 to 1.2 V, depending on the layer, so only the mean of many is a prediction. A state's shares are as the DFT code divides it among the atoms, and another division would give other shares.", "zero_of_the_shifts": "The blank only adds HfO₂ to HfO₂, which should shift nothing, yet its vacuum step lies 0.41 ± 0.05 V from that of the stack with no layer, for an unknown cause. So the zero of these shifts is unsure by about that much, and those from the blank were mostly more negative than the measured ones.", "threshold_shift_of_all_cells_V": {"mean": -0.424, "standard_error": 0.084, "cells": 115, "mean_from_the_stack_with_no_layer": -0.031}, "r2SCAN": {"vacuum_step_hafnia_less_silica_eV": -0.907, "slab_gap_eV": 2.587, "highest_filled_state_shares": {"Si": 0.0, "O": 0.95, "Hf": 0.05, "Sn": 0.0, "W": 0.0}, "lowest_empty_state_shares": {"Si": 0.01, "O": 0.51, "Hf": 0.03, "Sn": 0.23, "W": 0.21}, "threshold_shift_V": -0.813, "largest_force_left_eV_per_angstrom": 0.099, "dopants": {"Sn": {"effective_coordination_number": 5.17, "oxygen_bond_angstrom": 2.046, "share_of_its_oxygens_on_Si": 0.31, "share_of_its_oxygens_on_Hf": 0.35}, "W": {"effective_coordination_number": 4.34, "oxygen_bond_angstrom": 1.829, "share_of_its_oxygens_on_Si": 0.15, "share_of_its_oxygens_on_Hf": 0.44}}, "Si_O_Si_bridges": 42, "oxygens_on_one_Si": 12, "O_O_bonds": 0}, "structure_from_the_learned_potentials": {"cell_angstrom": [10.5, 10.5, 32.0], "elements": "Si O O Si Si O O O O Si O O O Si O Si O Si O O O O Si O Si Si Si Si O O Si O O O Si Si Si Si O O O O Si O O O Si O O O O O O O O Si O O O O O O O O O Si O Si O Si O Si O O O Hf O O Hf O Hf Hf Hf O O Hf Hf O Hf O O O Hf O Hf O O O O O Hf Hf O O Hf O Hf O O O O O O Hf Hf O O Hf O O O O O Hf O Hf O O O Hf O Hf O O O Hf Hf O O Hf O O O O O Sn O W Sn W O O O O O W O O O Sn Sn W O O O O O O Sn O O O O O O O O W O O O Sn O O W O", "tags": "011110101110101011011100011100110011010010000101001111111101111000100001212211212121211222211211112122212211112111122122121122222212211212112121111111111111111111111111111111111111111111", "positions_angstrom": [[6.169, 8.598, 8.542], [8.732, 4.495, 11.773], [9.6, 3.142, 9.73], [6.246, 1.74, 11.393], [7.099, 4.497, 11.845], [3.147, 6.063, 6.783], [3.503, 4.124, 11.56], [7.966, 6.501, 6.039], [5.485, 8.019, 9.904], [8.31, 10.188, 12.593], [3.404, 10.011, 16.393], [3.481, 0.656, 8.202], [5.284, 1.808, 12.667], [1.668, 5.991, 7.473], [8.409, 9.106, 11.393], [1.436, 3.488, 6.174], [7.094, 9.387, 16.979], [3.802, 1.608, 13.202], [7.749, 8.847, 8.733], [0.885, 3.518, 11.443], [5.389, 1.026, 10.209], [2.044, 5.197, 13.429], [9.06, 3.06, 6.519], [9.16, 4.525, 7.164], [2.323, 1.757, 8.39], [10.031, 4.228, 10.867], [3.288, 5.459, 12.436], [0.095, 6.93, 9.372], [2.502, 4.258, 5.16], [5.231, 5.897, 5.383], [8.877, 9.321, 9.834], [6.365, 5.82, 11.19], [0.892, 1.212, 8.912], [1.892, 6.64, 8.953], [5.31, 7.074, 11.193], [3.169, 9.585, 14.86], [6.396, 6.218, 6.527], [5.126, 7.294, 13.952], [6.425, 4.864, 7.464], [9.197, 1.808, 7.553], [7.34, 9.617, 13.824], [5.918, 7.503, 7.382], [6.14, 3.351, 6.887], [2.119, 2.193, 6.838], [5.834, 2.175, 7.956], [2.751, 2.822, 9.534], [3.899, 4.96, 5.81], [5.623, 7.943, 12.56], [10.445, 3.09, 5.579], [4.702, 3.563, 6.138], [8.689, 3.246, 17.92], [0.481, 10.286, 16.891], [10.469, 5.722, 10.415], [6.162, 6.719, 15.046], [3.705, 6.649, 11.366], [2.401, 3.031, 11.108], [6.72, 4.241, 13.381], [9.14, 0.418, 9.7], [7.493, 2.953, 6.004], [4.541, 5.782, 13.477], [9.708, 0.018, 13.393], [10.304, 8.472, 9.771], [0.877, 1.727, 14.951], [9.209, 6.753, 8.37], [0.376, 6.528, 6.552], [5.028, 0.92, 8.621], [7.579, 0.981, 11.946], [9.854, 1.72, 9.035], [5.696, 10.062, 8.121], [9.309, 6.097, 6.922], [1.32, 4.409, 7.533], [7.025, 3.356, 17.656], [7.311, 10.244, 25.022], [8.961, 8.943, 23.25], [2.058, 2.508, 26.787], [5.562, 3.88, 25.312], [1.672, 0.006, 19.795], [9.139, 8.194, 18.64], [3.813, 6.463, 26.415], [0.135, 2.579, 21.238], [2.061, 3.878, 25.314], [7.333, 9.964, 22.359], [9.061, 9.13, 25.315], [5.591, 8.935, 23.048], [5.564, 5.318, 26.838], [5.445, 1.46, 20.236], [0.294, 4.634, 21.951], [7.31, 7.718, 24.83], [0.313, 6.465, 26.415], [0.308, 7.717, 24.83], [9.061, 7.759, 26.788], [9.962, 5.172, 19.824], [2.094, 6.65, 20.169], [5.563, 0.068, 26.837], [9.406, 2.201, 19.646], [1.466, 6.394, 22.095], [9.467, 6.378, 22.09], [9.295, 3.687, 23.142], [2.058, 7.758, 26.79], [8.809, 0.862, 15.711], [2.06, 9.129, 25.316], [7.313, 6.464, 26.414], [3.806, 7.717, 24.831], [2.999, 8.444, 21.013], [0.312, 1.215, 26.412], [0.311, 10.242, 25.024], [0.083, 1.532, 22.935], [6.798, 5.749, 20.658], [8.648, 1.04, 22.839], [2.269, 4.494, 20.507], [0.308, 2.466, 24.828], [0.328, 7.901, 20.406], [6.122, 1.21, 22.354], [8.771, 6.822, 20.256], [7.332, 2.756, 22.647], [9.061, 0.068, 26.838], [3.805, 2.466, 24.829], [7.482, 9.435, 19.037], [0.313, 4.994, 25.025], [2.062, 0.067, 26.839], [1.864, 3.875, 23.122], [5.559, 2.509, 26.783], [2.156, 8.917, 23.171], [3.846, 4.043, 22.405], [2.064, 5.316, 26.84], [3.812, 1.215, 26.413], [9.059, 2.509, 26.784], [3.812, 4.993, 25.024], [5.559, 7.759, 26.786], [9.062, 3.88, 25.312], [6.351, 2.177, 18.493], [7.312, 1.216, 26.411], [3.811, 10.242, 25.025], [7.795, 8.484, 20.923], [4.214, 5.953, 22.422], [5.561, 9.13, 25.314], [3.97, 7.812, 22.75], [7.307, 2.469, 24.828], [5.681, 3.822, 23.26], [0.142, 8.078, 22.586], [9.063, 5.318, 26.838], [9.311, 0.268, 19.088], [7.312, 4.995, 25.022], [6.708, 4.879, 18.167], [5.308, 10.016, 19.026], [2.835, 6.462, 16.821], [6.642, 3.23, 10.924], [10.092, 6.923, 15.482], [5.693, 4.739, 14.967], [5.736, 6.012, 19.259], [3.734, 5.044, 15.759], [2.1, 8.216, 18.4], [0.529, 4.657, 15.854], [1.558, 9.591, 14.528], [3.893, 8.141, 14.595], [2.293, 10.251, 21.511], [9.545, 8.633, 15.439], [0.689, 3.029, 18.733], [2.103, 1.117, 22.726], [0.303, 9.362, 18.769], [3.892, 9.148, 18.075], [7.313, 10.38, 15.515], [6.625, 7.487, 18.81], [1.704, 5.613, 18.258], [7.16, 0.289, 20.445], [5.986, 0.932, 15.512], [4.167, 6.637, 19.944], [9.615, 6.304, 13.974], [10.331, 4.596, 17.782], [3.938, 0.346, 21.178], [6.625, 3.465, 16.097], [4.47, 7.345, 17.41], [7.917, 2.895, 20.733], [9.272, 6.108, 16.937], [0.315, 10.116, 21.948], [3.484, 1.943, 19.163], [4.209, 4.576, 18.566], [2.768, 3.479, 18.742], [3.764, 0.125, 13.812], [2.687, 1.711, 12.01], [1.422, 7.199, 15.672], [2.125, 3.842, 15.027], [3.603, 2.788, 14.299], [4.802, 3.216, 20.932], [0.14, 0.148, 15.126], [2.524, 3.182, 16.994]]}, "structure_after_r2SCAN": {"cell_angstrom": [10.5, 10.5, 32.0], "elements": "Si O O Si Si O O O O Si O O O Si O Si O Si O O O O Si O Si Si Si Si O O Si O O O Si Si Si Si O O O O Si O O O Si O O O O O O O O Si O O O O O O O O O Si O Si O Si O Si O O O Hf O O Hf O Hf Hf Hf O O Hf Hf O Hf O O O Hf O Hf O O O O O Hf Hf O O Hf O Hf O O O O O O Hf Hf O O Hf O O O O O Hf O Hf O O O Hf O Hf O O O Hf Hf O O Hf O O O O O Sn O W Sn W O O O O O W O O O Sn Sn W O O O O O O Sn O O O O O O O O W O O O Sn O O W O", "tags": "011110101110101011011100011100110011010010000101001111111101111000100001212211212121211222211211112122212211112111122122121122222212211212112121111111111111111111111111111111111111111111", "positions_angstrom": [[6.169, 8.598, 8.542], [8.641, 4.57, 11.732], [9.545, 3.138, 9.725], [6.204, 1.869, 11.335], [7.0, 4.608, 11.79], [3.147, 6.063, 6.783], [3.368, 4.301, 11.476], [7.966, 6.501, 6.039], [5.434, 8.104, 9.893], [8.295, 10.374, 12.562], [3.344, 10.294, 16.385], [3.481, 0.656, 8.202], [5.267, 2.009, 12.62], [1.668, 5.991, 7.473], [8.391, 9.217, 11.429], [1.436, 3.488, 6.174], [6.976, 9.967, 16.944], [3.818, 1.872, 13.245], [7.749, 8.847, 8.733], [0.794, 3.526, 11.438], [5.355, 1.067, 10.208], [1.858, 5.334, 13.328], [9.06, 3.06, 6.519], [9.16, 4.525, 7.164], [2.323, 1.757, 8.39], [9.95, 4.246, 10.852], [3.114, 5.627, 12.35], [0.087, 6.936, 9.37], [2.502, 4.258, 5.16], [5.231, 5.897, 5.383], [8.86, 9.335, 9.855], [6.26, 5.932, 11.156], [0.892, 1.212, 8.912], [1.892, 6.64, 8.953], [5.207, 7.184, 11.186], [3.12, 9.846, 14.866], [6.396, 6.218, 6.527], [4.974, 7.451, 13.94], [6.425, 4.864, 7.464], [9.197, 1.808, 7.553], [7.317, 9.883, 13.82], [5.918, 7.503, 7.382], [6.14, 3.351, 6.887], [2.119, 2.193, 6.838], [5.834, 2.175, 7.956], [2.722, 2.823, 9.547], [3.899, 4.96, 5.81], [5.526, 8.056, 12.546], [10.445, 3.09, 5.579], [4.702, 3.563, 6.138], [8.41, 3.816, 17.97], [0.385, 10.804, 16.854], [10.456, 5.718, 10.398], [5.93, 6.784, 15.036], [3.582, 6.816, 11.302], [2.329, 3.122, 11.1], [6.588, 4.377, 13.32], [9.143, 0.419, 9.69], [7.493, 2.953, 6.004], [4.342, 5.959, 13.407], [9.691, 0.3, 13.327], [10.272, 8.462, 9.811], [0.857, 2.157, 14.816], [9.209, 6.753, 8.37], [0.376, 6.528, 6.552], [5.028, 0.92, 8.621], [7.556, 1.138, 11.867], [9.854, 1.72, 9.035], [5.696, 10.062, 8.121], [9.309, 6.097, 6.922], [1.32, 4.409, 7.533], [6.756, 3.861, 17.654], [7.056, 10.858, 25.041], [8.695, 9.528, 23.256], [1.802, 3.122, 26.806], [5.306, 4.494, 25.331], [1.381, 0.595, 19.831], [8.904, 8.736, 18.639], [3.558, 7.077, 26.434], [-0.158, 3.146, 21.248], [1.806, 4.492, 25.333], [7.087, 10.535, 22.356], [8.805, 9.744, 25.334], [5.344, 9.538, 23.057], [5.308, 5.932, 26.857], [5.195, 2.036, 20.276], [0.042, 5.208, 21.966], [7.054, 8.332, 24.849], [0.058, 7.079, 26.434], [0.053, 8.331, 24.849], [8.805, 8.373, 26.807], [9.651, 5.726, 19.808], [1.844, 7.224, 20.2], [5.307, 0.682, 26.856], [9.092, 2.75, 19.697], [1.195, 6.976, 22.11], [9.21, 6.96, 22.111], [9.044, 4.269, 23.156], [1.803, 8.372, 26.809], [8.774, 1.302, 15.572], [1.805, 9.743, 25.335], [7.057, 7.078, 26.433], [3.55, 8.331, 24.85], [2.746, 9.009, 21.051], [0.056, 1.829, 26.431], [0.056, 10.856, 25.043], [-0.178, 2.119, 22.968], [6.575, 6.347, 20.52], [8.389, 1.628, 22.86], [1.969, 5.037, 20.527], [0.052, 3.08, 24.847], [0.066, 8.483, 20.441], [5.87, 1.795, 22.351], [8.53, 7.392, 20.283], [7.075, 3.346, 22.681], [8.806, 0.682, 26.857], [3.549, 3.08, 24.848], [7.243, 10.014, 19.033], [0.057, 5.608, 25.044], [1.806, 0.681, 26.858], [1.602, 4.473, 23.139], [5.303, 3.123, 26.802], [1.906, 9.522, 23.193], [3.599, 4.627, 22.416], [1.808, 5.93, 26.858], [3.556, 1.829, 26.432], [8.803, 3.123, 26.803], [3.556, 5.607, 25.043], [5.303, 8.373, 26.805], [8.806, 4.494, 25.331], [6.087, 2.701, 18.512], [7.056, 1.83, 26.43], [3.555, 10.856, 25.044], [7.511, 9.062, 20.9], [3.921, 6.549, 22.4], [5.305, 9.744, 25.332], [3.731, 8.406, 22.78], [7.051, 3.083, 24.846], [5.424, 4.429, 23.27], [-0.117, 8.668, 22.621], [8.807, 5.932, 26.857], [9.075, 0.821, 19.041], [7.057, 5.609, 25.041], [6.301, 5.38, 18.058], [5.069, 10.501, 19.032], [2.718, 6.587, 16.89], [6.557, 3.357, 10.834], [10.103, 7.366, 15.438], [5.397, 4.799, 14.821], [5.47, 6.616, 19.146], [3.506, 5.272, 15.675], [1.854, 8.762, 18.507], [0.436, 5.115, 15.898], [1.514, 9.974, 14.508], [3.796, 8.402, 14.53], [2.03, 10.826, 21.534], [9.588, 9.099, 15.425], [0.393, 3.566, 18.752], [1.836, 1.722, 22.717], [0.074, 9.908, 18.78], [3.688, 9.507, 18.124], [7.263, 10.831, 15.42], [6.362, 8.079, 18.701], [1.354, 6.153, 18.299], [6.951, 0.897, 20.436], [5.964, 1.405, 15.292], [3.925, 7.193, 19.921], [9.695, 6.794, 13.89], [10.052, 5.143, 17.784], [3.678, 0.912, 21.194], [6.486, 3.817, 16.079], [4.242, 7.7, 17.422], [7.611, 3.482, 20.756], [9.102, 6.626, 16.814], [0.051, 10.698, 21.976], [3.22, 2.492, 19.233], [3.747, 5.176, 18.43], [2.404, 3.951, 18.772], [3.785, 0.418, 13.901], [2.662, 1.892, 12.098], [1.422, 7.581, 15.731], [1.912, 4.07, 14.992], [3.641, 3.143, 14.283], [4.549, 3.811, 20.925], [0.104, 0.544, 15.07], [2.232, 3.542, 17.025]]}, "run_times": ["melt and quench of 2 cells with the learned potential PET-MAD, 64 runs (186 atoms): 2,515 to 9,291 s each on 4 vCPUs (AMD EPYC, Intel Xeon).", "r²SCAN relaxation, 127 runs (186 atoms): 167 to 864 s each on 16 vCPUs (AMD EPYC, Intel Xeon).", "HSE06 single point, 4 runs (186 atoms): 613 to 890 s each on 16 vCPUs (AMD EPYC)."]}